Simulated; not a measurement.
{"formula": "C11H7ClO3", "space_group": "P-1", "property": "electric field gradients and quadrupole couplings", "method": {"name": "r²SCAN+rVV10", "program": "dft", "known_error": "In our tests on 74 crystals, 83 quadrupole couplings of various elements lay typically 10% from the measured ones, and within 25% four times in five, though small ones can be far off."}, "notes": ["The gradients are for atoms at rest. Vzz is the tensor's principal value of largest size. A coupling is the size of eQVzz/h, for the isotope's tabulated quadrupole moment Q (Stone, IAEA, INDC(NDS)-0833, 2021). A site's number counts its element's sites in the structure's order.", "Our tests had no ²H. Where water or a CH₃, NH₃ or NH₄ group turns, a measured coupling is an average, and can be far smaller.", "The remaining notes are on the crystal's structure and ground state.", "In a crystal of molecules, the gap in r²SCAN+rVV10 was typically 35 to 45% narrower than by G₀W₀ in our tests."], "caution": "Some of these results are doubtful; see the notes after them.", "values": {"sites": {"C1": {"Vzz_1e21_V_per_m2": 2.0, "asymmetry": 0.14}, "C2": {"Vzz_1e21_V_per_m2": 2.8, "asymmetry": 0.22}, "C3": {"Vzz_1e21_V_per_m2": -3.73, "asymmetry": 0.31}, "C4": {"Vzz_1e21_V_per_m2": -1.36, "asymmetry": 0.95}, "C5": {"Vzz_1e21_V_per_m2": -3.29, "asymmetry": 0.73}, "C6": {"Vzz_1e21_V_per_m2": 4.99, "asymmetry": 0.17}, "C7": {"Vzz_1e21_V_per_m2": -3.88, "asymmetry": 0.31}, "C8": {"Vzz_1e21_V_per_m2": 0.93, "asymmetry": 0.57}, "C9": {"Vzz_1e21_V_per_m2": 4.98, "asymmetry": 0.23}, "C10": {"Vzz_1e21_V_per_m2": 3.23, "asymmetry": 0.24}, "C11": {"Vzz_1e21_V_per_m2": 2.57, "asymmetry": 0.3}, "H1": {"Vzz_1e21_V_per_m2": 2.86, "asymmetry": 0.04, "isotope": "2H", "quadrupole_coupling_size_MHz": 0.198, "highest_NQR_line_MHz": 0.15}, "H2": {"Vzz_1e21_V_per_m2": 2.77, "asymmetry": 0.07, "isotope": "2H", "quadrupole_coupling_size_MHz": 0.191, "highest_NQR_line_MHz": 0.147}, "H3": {"Vzz_1e21_V_per_m2": 2.67, "asymmetry": 0.0, "isotope": "2H", "quadrupole_coupling_size_MHz": 0.184, "highest_NQR_line_MHz": 0.139}, "H4": {"Vzz_1e21_V_per_m2": 2.73, "asymmetry": 0.03, "isotope": "2H", "quadrupole_coupling_size_MHz": 0.189, "highest_NQR_line_MHz": 0.143}, "H5": {"Vzz_1e21_V_per_m2": 2.81, "asymmetry": 0.03, "isotope": "2H", "quadrupole_coupling_size_MHz": 0.194, "highest_NQR_line_MHz": 0.147}, "H6": {"Vzz_1e21_V_per_m2": 2.83, "asymmetry": 0.06, "isotope": "2H", "quadrupole_coupling_size_MHz": 0.196, "highest_NQR_line_MHz": 0.15}, "H7": {"Vzz_1e21_V_per_m2": 2.79, "asymmetry": 0.05, "isotope": "2H", "quadrupole_coupling_size_MHz": 0.193, "highest_NQR_line_MHz": 0.147}, "O1": {"Vzz_1e21_V_per_m2": -14.4, "asymmetry": 0.09, "isotope": "17O", "quadrupole_coupling_size_MHz": 8.9, "highest_NQR_line_MHz": 2.67}, "O2": {"Vzz_1e21_V_per_m2": 15.1, "asymmetry": 0.09, "isotope": "17O", "quadrupole_coupling_size_MHz": 9.32, "highest_NQR_line_MHz": 2.79}, "O3": {"Vzz_1e21_V_per_m2": -17.6, "asymmetry": 0.2, "isotope": "17O", "quadrupole_coupling_size_MHz": 10.9, "highest_NQR_line_MHz": 3.24}, "Cl": {"Vzz_1e21_V_per_m2": 35.2, "asymmetry": 0.11, "Vzz_axis": "towards a neighbouring C", "isotope": "35Cl", "quadrupole_coupling_size_MHz": 69.5, "highest_NQR_line_MHz": 34.8}}}, "structure": {"cell": {"a": 3.8, "b": 10.915, "c": 10.958, "alpha": 97.16, "beta": 88.58, "gamma": 100.26}, "sites": [["C", "2i", 0.0166, 0.1201, 0.2495], ["C", "2i", 0.0099, 0.7549, 0.7617], ["C", "2i", 0.1028, 0.8724, 0.2771], ["C", "2i", 0.0917, 0.1023, 0.8264], ["C", "2i", 0.1252, 0.3374, 0.3308], ["C", "2i", 0.123, 0.9816, 0.839], ["C", "2i", 0.181, 0.0932, 0.3538], ["C", "2i", 0.2299, 0.3377, 0.9161], ["C", "2i", 0.2667, 0.2043, 0.9201], ["C", "2i", 0.2842, 0.3093, 0.4353], ["C", "2i", 0.3134, 0.1868, 0.4471], ["H", "2i", -0.0493, 0.3477, 0.9117], ["H", "2i", 0.1419, 0.7343, 0.8413], ["H", "2i", 0.2647, 0.9637, 0.9179], ["H", "2i", 0.3557, 0.3705, 0.8324], ["H", "2i", 0.3586, 0.3939, 0.9973], ["H", "2i", 0.387, 0.3835, 0.5071], ["H", "2i", 0.4443, 0.1651, 0.5263], ["O", "2i", 0.1785, 0.7732, 0.296], ["O", "2i", 0.2194, 0.9737, 0.3653], ["O", "2i", 0.4502, 0.1767, 0.9995], ["Cl", "2i", 0.0942, 0.4921, 0.3185]], "relaxed_in": "r²SCAN+rVV10", "starting_structure": "a measured one from the Crystallography Open Database"}, "ground_state": {"method": "r²SCAN+rVV10", "program": "dft", "energy_above_hull_meV_per_atom": 261, "magnetic_order": "none"}, "notes_on_the_results": {"notes": ["By Löwdin's projections, Cl's p orbital along the axis of Vzz holds 1.26 electrons, and the two across it 1.94 each on average. These counts move charge from anions to cations, so they compare only between sites with like neighbours, and to about 0.03 electron. In our tests such counts followed large changes of a gradient, but not always those of about 10%.", "Where the asymmetry is near 1, Vzz's sign and axis say little.", "The remaining notes are on the crystal's structure and ground state.", "Its volume ends 7% smaller than in the measured structure from which it began. The calculation leaves out thermal and zero-point expansion."]}, "run_times": {"this_property": ["r²SCAN+rVV10 single point with electric field gradients (44 atoms, 90 k-points): 21 s on 16 vCPUs (AMD EPYC).", "r²SCAN+rVV10 single point (44 atoms, 90 k-points): 23 s on 16 vCPUs (AMD EPYC).", "Together these used 12 vCPU-minutes."]}}